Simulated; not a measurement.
{"fragment": "CH2OH", "formula": "CH3O", "covered_by": "(CH3)3CN*, 5 in the cell, or 3.0 a nm²", "face": "Mo(321)", "about": "Part of a network of reactions for the thermal atomic layer deposition of Mo on itself. The slab was cut from the crystal at rev-vdW-DF2's lattice (a = 3.149 Å), and is 8.2 Å thick, with its lowest 45% of atoms held. It has narrow (110) terraces, between close-packed steps. In rev-vdW-DF2's tests of this slab with Cl, CO and an adatom, a finer k-mesh than the energies' moved an energy of adsorption by up to 0.02 eV (0.9%), a wider cell (where the site was the same) by 0.010 eV (0.5%), and more held layers by 0.007 eV (0.4%), where the percentages are of those energies' mean size.", "method": "Plane-wave PAW DFT in our DFT code. rev-vdW-DF2 made the structures and vibrations, from starts that learned potentials proposed, and r²SCAN+rVV10, optB88-vdW and RPBE are single points on those structures. optB88-vdW is close kin to rev-vdW-DF2, so their agreement shows little. RPBE has no dispersion, so it binds large fragments too weakly, to the slab and to each other. A star marks what is adsorbed. Energies are electronic, with no zero-point energy unless they say so. PET-MAD ran with D3 dispersion. The slab is Mo99, with its lowest 45 atoms held, in a cell of 1.67 nm² by 27.5 Å, with a dipole correction. Its k-mesh is 2×2 shifted for structures and 2×2 shifted for energies, which are extrapolated from a Gaussian smearing of 0.2 eV. Each energy had a search for lower electronic states. rev-vdW-DF2's also tested for a magnet, and the other methods have spin only where it found one. In a bond or a structure the slab's atoms are marked (s) and the layer's (l), and z is from the slab's highest atom under the layer alone. Atoms count as bonded within 1.22 times the sum of their covalent radii plus 0.1 Å, and hollows of different stacking aren't told apart. Wavenumbers are with the slab held still, so by the reduced mass the stretch of a bond to one of its atoms is too low, by up to about half where that atom is much the lighter. The layer is held still too, so the stretch of a heavy atom's bond to one of its light atoms can be several times too low. The layer's copies are spectators, and whatever the equation names is added to them. Every structure has that same count, which stay whole on the slab but are arranged anew, and its energy is taken against the layer alone, as its own search arranged it, which needn't be the lowest way. What is added can squeeze the spectators into the rest of a small cell, which can cost more than on a wide face at this coverage. Only a metal atom that is added, bare or in a complex, may bond to spectators, and not if one of its ligands is their like. Any other bond to one counts as another species, and so as another step. Whether such a layer would form, or last at a process's temperature, isn't tested here.", "the_layer_alone_in_rev-vdW-DF2": {"copies_by_their_bonds": {"N to 3 Mo": 4, "N to 2 Mo": 1}}, "known_errors": ["Against 9 binding energies of H, O and small molecules on Ru, Rh and Ir, derived from measurements, the mean absolute error was 0.33 eV (29% of the mean size) in rev-vdW-DF2, 0.49 (43%) in r²SCAN+rVV10, 0.33 (29%) in optB88-vdW and 0.29 (25%) in RPBE. In rev-vdW-DF2, all of them were too strong. RPBE's error is mostly that of NH₃ and two alkanes, which it binds too weakly or not at all. In rev-vdW-DF2, 7 differences between them of over 0.2 eV (0.61 on average) were 25% off, and 100% had the right sign. So rev-vdW-DF2 missed our pass mark (0.2 eV and 25%, with differences under 50% off and 85% right in sign). Trends between faces are barely tested. No measured case had a halogen, a precursor or a large ligand, or was on Mo or a compound.", "That check is of clean faces. Among spectators only two values were checked, water's binding among O on Ru and CO's barrier to burning among O on Rh (with 0.44 of a layer, against the measured 0.5), and the mean absolute error was 0.18 eV (20% of the mean size) in rev-vdW-DF2, 0.33 (37%) in r²SCAN+rVV10, 0.18 (21%) in optB88-vdW and 0.27 (30%) in RPBE. These are too few for a pass.", "A lower arrangement may exist. A fragment that is no step's reactant has seldom had such a start.", "Of 161 random states and tops on covered faces, a search twice as long from another seed found one lower by over 0.1 eV for 29 (18%), by 1.12 eV at most, and only a higher one for 25. It found one for 1 of the 2 that had none.", "In 14 random cases with no spin in the narrower cells, VASP's r²SCAN+rVV10 gave the saddles' heights over their two ends within 0.008 eV of this program's on average (1.0% of their mean size), and 0.04 eV at worst."], "search": "The learned potential PET-MAD relaxed 65 starts, and then 32 changes to the lowest. Another learned potential relaxed the lowest again. DFT relaxed 4 of the proposed structures.", "reaction": "CH4(g) + H2O(g) → CH2OH* + 1.5 H2(g)", "its_energy_eV": {"covered": {"rev-vdW-DF2": 0.37, "r²SCAN+rVV10": 0.3, "optB88-vdW": 0.35, "RPBE": 1.41, "range": "1.11 eV, 183% of their mean size (0.07 eV without RPBE)", "signs": "agree"}, "clean": {"rev-vdW-DF2": 0.3, "r²SCAN+rVV10": 0.24, "optB88-vdW": 0.29, "RPBE": 0.98}}, "rise_from_the_clean_face_eV": {"rev-vdW-DF2": 0.07, "r²SCAN+rVV10": 0.06, "optB88-vdW": 0.06, "RPBE": 0.43, "range": "0.37 eV, 239% of their mean size (0.01 eV without RPBE)", "signs": "agree"}, "in_rev-vdW-DF2": {"bonded": "C to 2 Mo; O to 1 Mo", "bonded_on_the_clean_face": "C to 2 Mo; O to 1 Mo", "bonds_to_the_slab_Å": {"C1–Mo(s)": [2.33, 2.38], "O4–Mo(s)": [2.2]}, "own_bonds_Å": {"C1–H2": 1.11, "C1–H3": 1.1, "C1–O4": 1.48, "O4–H5": 1.0}, "bader_charge_e": -0.49, "bader_charges_e": {"C1": 0.0, "H2": 0.03, "H3": 0.02, "O4": -1.05, "H5": 0.52}, "work_function_eV": {"the_layer_alone": 3.45, "with_it": 3.38}, "wavenumbers_cm-1": "124 158 176 313 376 538 646 822 1044 1106 1263 1369 2880 3014 3050", "to_the_nearest_spectators_Å": ["H3–H(l) 2.05", "H3–H(l) 2.42", "H2–H(l) 2.45"], "structure_Å": "C1 0.00 0.00 1.82; H2 0.31 1.05 1.96; H3 0.26 -0.59 2.71; O4 -1.47 -0.06 1.76; H5 -1.79 0.69 1.17; Mo(s) -0.89 -1.24 -0.01; Mo(s) 1.40 -0.05 -0.04; H(l) 1.98 -1.58 3.19; H(l) 0.87 -2.85 2.09; H(l) -1.23 2.89 2.42"}, "notes": ["Some of the clean face's values are from a cell of another width."], "run_times": ["a search for a fragment's layers with the learned potential PET-MAD (225 atoms): 6,111 s on 16 vCPUs (AMD EPYC).", "anneals by molecular dynamics, and relaxations with a learned potential, and not DFT (169 atoms): 160 s on one shared H100.", "relaxations with a learned potential, and not DFT, 2 runs (169 to 174 atoms): 2 s each on one shared H100.", "rev-vdW-DF2 relaxation of a slab in our DFT code, 9 runs (169 to 174 atoms): 235 to 1,831 s each on 16 vCPUs (AMD EPYC, Intel Xeon).", "rev-vdW-DF2 single point on a slab in our DFT code, with a search for lower electronic states, 3 runs (169 to 174 atoms): 89 to 1,796 s each on 16 vCPUs (AMD EPYC, Intel Xeon).", "a search for a fragment's poses with the learned potential PET-MAD (104 atoms): 198 s on 16 vCPUs (AMD EPYC).", "a search for a fragment's poses among spectators with the learned potential PET-MAD (174 atoms): 838 s on 16 vCPUs (Intel Xeon).", "r²SCAN+rVV10 single point on a slab in our DFT code, with a search for lower electronic states, 2 runs (169 to 174 atoms): 481 to 507 s each on 16 vCPUs (Intel Xeon).", "optB88-vdW single point on a slab in our DFT code, with a search for lower electronic states, 2 runs (169 to 174 atoms): 103 to 297 s each on 16 vCPUs (AMD EPYC, Intel Xeon).", "RPBE single point on a slab in our DFT code, with a search for lower electronic states, 2 runs (169 to 174 atoms): 77 to 87 s each on 16 vCPUs (AMD EPYC, Intel Xeon).", "rev-vdW-DF2 force constants of an adsorbate by finite differences in our DFT code (174 atoms): 1,737 s on 16 vCPUs (Intel Xeon)."]}